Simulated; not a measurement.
{"formula": "RhPtGa4", "space_group": "I4_1/amd", "property": "orbital make-up of the electronic states", "method": {"name": "r²SCAN, with Löwdin's projections of the states", "program": "our DFT code", "known_error": "In our tests on 61 crystals, our DFT code and VASP agreed within 0.05 eV on a centre and 1 point on a share nine times in ten, but another choice of orbitals often changes a share by 10 to 60% of itself, and typically moves a centre by 0.1 eV, or by 0.3 for an early metal's d and 0.7 for a metal's p."}, "notes": ["Our DFT code projects the states on free atoms' orbitals, made orthogonal by Löwdin's method, and our own script averages over energy, so counts and shares are approximate.", "A shell's centre is the mean energy of the middle 80% of its filled states, over all its element's atoms, and its marks are the means around their 10% and 90% points. Its count includes its share of the bonds, so a formally empty shell has one too.", "Energies are from the Fermi level, and states are counted down to −12 eV, or −17 for Ga 4s and Ga 4p. A shell may have gaps between its marks, so its centre is a mean and needn't be a level. Weight in a distant band can pull a mark far out, and the centre too.", "Densities of states are of both spins, and are converged to about 5%, except beside narrow peaks and in dips. Those at the Fermi level are averaged over about 0.1 eV, so beside a steep edge they take in its tail.", "The rest of the states lies in shells that aren't named, such as most elements' outer s, or in no orbital, as between the atoms. Most metals' empty p shells aren't projected on, so their neighbours' counts and shares take in part of that weight.", "These states are calculated without spin–orbit coupling, which would split Pt 5d."], "values": {"filled_shells": {"Rh 4d": {"electrons_per_atom": 8.4, "centre_eV": -2.82, "lower_mark_eV": -5.0, "upper_mark_eV": -1.3}, "Pt 5d": {"electrons_per_atom": 9.0, "centre_eV": -4.01, "lower_mark_eV": -6.0, "upper_mark_eV": -2.3}, "Ga 4s": {"electrons_per_atom": 1.1, "centre_eV": -6.86, "lower_mark_eV": -9.6, "upper_mark_eV": -2.3}, "Ga 4p": {"electrons_per_atom": 1.9, "centre_eV": -3.91, "lower_mark_eV": -8.3, "upper_mark_eV": -0.6}}, "states_at_the_fermi_level_per_eV_per_atom": 0.39, "mean_states_per_eV_per_atom_in_ranges_from_the_fermi_level": {"−1.5 to 0 eV": 0.4, "−0.3 to 0 eV": 0.4, "0 to 0.3 eV": 0.39, "0 to 1.5 eV": 0.36}, "shares_at_the_fermi_level_percent": {"Ga 4p": 56, "Rh 4d": 20, "Pt 5d": 10, "Ga 4s": 9, "the rest": 5}, "states_at_the_fermi_level_per_eV_per_atom_of_its_element": {"Rh 4d": 0.48, "Pt 5d": 0.23, "Ga 4s": 0.052, "Ga 4p": 0.33}}, "structure": {"origin_choice": 2, "cell": {"a": 5.896, "c": 11.767}, "sites": [["Rh", "4a", 0, 0.75, 0.125], ["Pt", "4b", 0, 0.25, 0.375], ["Ga", "16f", 0.2421, 0, 0]], "relaxed_in": "r²SCAN", "starting_structure": "a calculated one from the Alexandria database"}, "ground_state": {"method": "r²SCAN", "program": "our DFT code", "energy_above_hull_meV_per_atom": 52, "magnetic_order": "none"}, "notes_on_the_results": {"notes": ["Within 1.5 eV of the Fermi level the density of states, per eV and atom and averaged over about 0.1 eV, is highest (0.46) at −0.40 eV. Within 1.5 eV of the Fermi level it is lowest (0.27) at the upper end of that range.", "The remaining notes are on the crystal's structure and ground state.", "The crystal's relaxation began in space group Fddd with 12 atoms in the primitive cell, and ended within 0.03 Å of the higher symmetry of space group I4_1/amd."]}, "run_times": {"this_property": ["Our DFT code, r²SCAN single point with density of states (12 atoms, 7×7×7 k-mesh, 13×13×13 k-mesh for the density of states): 53 s on 16 vCPUs (Intel Xeon)."]}}